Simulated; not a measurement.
{"what": "Decomposition of OCHCHCO in the gas", "formula": "C3H2O2", "about": "The first step by which one uncharged molecule falls into two, in the gas, which competes with atomic layer deposition. Routes of several steps, chains of radicals, reactions between molecules and those on surfaces weren't searched, and any of them can be far faster. The molecule is a precursor, a co-reactant or a possible by-product of a cycle that deposits a conductor, and may never have been made. Formulas show which atoms are joined, and no multiple bonds.", "method": {"program": "The DFT code, in Gaussian basis sets, with all electrons and scalar relativity (X2C), but for the values that are marked as in plane waves.", "search": "The learned potential OrbMol-v2 searched each species' shapes, conformers and spins. It also ranked the breaking of every bond outside a ring, and the usual eliminations, in which an atom or group moves through a ring of up to six to another that then leaves. It sought the saddles of up to six with low products. DFT followed the loss of each ligand from a metal, and what the potential found likeliest of the rest. Retro-ene steps, those that break two bonds of a ring, and most within one alkyl group weren't searched.", "structures": "The lowest few forms of each low spin, and the saddles, were relaxed in PBE0-D3(BJ), which also gave the harmonic vibrations. That used x2c-TZVPPall on C and H, and the energies' basis on other atoms.", "energies": "Single points on those structures, each with a search for lower electronic states, in x2c-TZVPPall (quadruple zeta from K on) with added diffuse functions, and with no counterpoise correction. Open shells are unrestricted, and so is a singlet where that lowers it. Each species has the spin that is lowest in ωB97M-V, which is the main method, and a saddle has the molecule's. ωB97M(2) is a double hybrid, which can fail badly for a partly filled d shell.", "CCSD(T)": "On restricted Hartree–Fock orbitals, in x2c-TZVPPall, plus MP2's change on going to x2c-QZVPPall with added diffuse functions. Hf to Hg instead have cc-pwCVTZ-PP and cc-pwCVQZ-PP, with core potentials. The valence is correlated, with any shells just under it. It isn't extrapolated to a complete basis.", "plane_waves": "Four functionals that are used on metals' surfaces are shown for comparison, and enter no rate. They are PAW single points on the same structures and spins, with 10 Å or more between periodic images, and cutoffs centred on 510 or 570 eV. RPBE has no dispersion, and optB88-vdW is close kin to rev-vdW-DF2, so their agreement shows little.", "thermal_terms": "An ideal gas of rigid rotors with unscaled harmonic vibrations, in one conformer. The entropy of modes under about 100 cm⁻¹ is damped by Grimme's formula. All the methods share these terms, and the spin–orbit shift.", "charges_and_bond_orders": "Intrinsic charges come from the DFT code's own form of intrinsic atomic orbitals, and bond orders are Wiberg–Mayer indices in similar orbitals.", "rates": "A channel with a saddle has transition-state theory's rate, with no tunnelling. One without is a rough ceiling, as no path was calculated: the equilibrium constant, times the rate at which its products would rejoin at every collision of hard spheres 5 Å across. That ceiling and kT/h cap every channel. A barrier to rejoining, a change of spin or the need to line up can make the real rate lower by powers of ten. Each is then slowed to 100 Pa of N2 by Lindemann and Hinshelwood's formula, with strong collisions and harmonic states. They're forward rates alone, and an error of 10 kJ/mol changes one 8-fold at 300 °C. The shared entropies' error can be tenfold too, and isn't in the spread."}, "check_against_measurements": "On 36 measured main-group bond enthalpies (nearly all to H, halogens or alkyls, and none of them to Ga or In), ωB97M-V is off by a mean of 10 kJ/mol (3.1%), and passes the marks that were set beforehand. Those had too few cases like this molecule's fastest channel to check it. Against 5 measured rates of silanes' and aluminium alkyls' eliminations at high pressure, the rates were off by a mean factor of 18.1 in ωB97M-V, 19.8 in PBE0-D3(BJ) and 86.0 in r²SCAN-D4. As free-energy barriers, in ωB97M-V, 8 differences between them of over 0.2 eV (0.68 on average) were 29% off, and 100% had the right sign. So ωB97M-V missed our pass mark (tenfold, with differences under 50% off and 85% right in sign). No transition metal's rate was checked, nor the slowing at low pressure.", "searched": {"starts_of_the_molecule": 24, "channels_ranked_by_the_learned_potential": 6, "saddles_sought": 0, "saddles_that_it_found": 0}, "doubts": ["A molecule with a ring or a multiple bond often falls apart fastest by a shift of hydrogen, a retro-ene step or its ring's opening, which the total lacks.", "Some of these results are doubtful; see the notes after them."], "channels": [{"reaction": "OCHCHCO → CHCHO + CO", "how": "a covalent bond breaks", "products_less_the_molecule": {"enthalpy_at_298_K_kJ_per_mol": {"ωB97M-V": 319.8, "PBE0-D3(BJ)": 343.0, "r²SCAN-D4": 335.3, "ωB97M(2)": 319.1, "CCSD(T)": 307.4}, "agreement": "They agree on its sign, and span 36 kJ/mol, or 11% of ωB97M-V's.", "the_same_in_plane_waves": {"rev-vdW-DF2": 350.5, "r²SCAN+rVV10": 335.8, "optB88-vdW": 340.4, "RPBE": 324.6}, "PBE0-D3(BJ)_entropy_at_298_K_and_1_bar_J_per_mol_K": 162}, "spin": "Reaching the products' lowest spins needs a change of spin, whose crossing wasn't calculated.", "ceiling_on_the_forward_rate_at_300_°C": {"log10_per_s_in_100_Pa_of_N2": {"ωB97M-V": -12.4, "PBE0-D3(BJ)": -14.2, "r²SCAN-D4": -13.6, "ωB97M(2)": -12.4, "CCSD(T)": -11.5}, "in_ωB97M-V": {"at_high_pressure": {"log10_per_s": -10.7, "Arrhenius_energy_kJ_per_mol": 318, "log10_of_the_prefactor_per_s": 18.3}, "log10_of_the_share_of_10_Pa_of_this_reactant_that_this_step_alone_would_split_at_equilibrium": -8.3}}}, {"reaction": "OCHCHCO → OCCHCO + H", "how": "a covalent bond breaks", "products_less_the_molecule": {"enthalpy_at_298_K_kJ_per_mol": {"ωB97M-V": 373.8, "PBE0-D3(BJ)": 357.8, "r²SCAN-D4": 348.2, "ωB97M(2)": 374.5, "CCSD(T)": 375.6}, "agreement": "They agree on its sign, and span 27 kJ/mol, or 7% of ωB97M-V's.", "the_same_in_plane_waves": {"rev-vdW-DF2": 355.2, "r²SCAN+rVV10": 347.9, "optB88-vdW": 352.4, "RPBE": 334.2}, "PBE0-D3(BJ)_entropy_at_298_K_and_1_bar_J_per_mol_K": 121}, "ceiling_on_the_forward_rate_at_300_°C": {"log10_per_s_in_100_Pa_of_N2": {"ωB97M-V": -17.2, "PBE0-D3(BJ)": -15.8, "r²SCAN-D4": -14.9, "ωB97M(2)": -17.2, "CCSD(T)": -17.3}, "in_ωB97M-V": {"at_high_pressure": {"log10_per_s": -17.1, "Arrhenius_energy_kJ_per_mol": 376, "log10_of_the_prefactor_per_s": 17.2}, "log10_of_the_share_of_10_Pa_of_this_reactant_that_this_step_alone_would_split_at_equilibrium": -11.8}}}], "these_channels_together": {"conditions": "10 Pa of the vapour in 100 Pa of N2. In ωB97M-V at 300 °C the fastest is OCHCHCO → CHCHO + CO, which has only a ceiling. It's for single molecules, with no oligomer counted.", "fastest_of_them_at_300_°C": "the same in every method", "log10_of_the_ceiling_on_the_forward_rate_per_s": {"100 °C": {"ωB97M-V": -27.3, "PBE0-D3(BJ)": -30.3, "r²SCAN-D4": -29.3, "ωB97M(2)": -27.2, "CCSD(T)": -25.7}, "200 °C": {"ωB97M-V": -18.2, "PBE0-D3(BJ)": -20.5, "r²SCAN-D4": -19.7, "ωB97M(2)": -18.2, "CCSD(T)": -17.0}, "300 °C": {"ωB97M-V": -12.4, "PBE0-D3(BJ)": -14.2, "r²SCAN-D4": -13.6, "ωB97M(2)": -12.4, "CCSD(T)": -11.5}, "400 °C": {"ωB97M-V": -8.4, "PBE0-D3(BJ)": -9.9, "r²SCAN-D4": -9.4, "ωB97M(2)": -8.4, "CCSD(T)": -7.6}}, "spread_across_methods_in_powers_of_ten": {"100 °C": 4.5, "200 °C": 3.4, "300 °C": 2.7, "400 °C": 2.2}, "°C_at_which_the_ceiling_on_the_forward_rate_reaches_0.01_per_s": {"ωB97M-V": 680, "PBE0-D3(BJ)": 735, "r²SCAN-D4": 710, "ωB97M(2)": 680, "CCSD(T)": 645}, "°C_at_which_OCHCHCO → CHCHO + CO_alone_would_split_1%_of_10_Pa_of_its_reactant_at_equilibrium": {"ωB97M-V": 740, "PBE0-D3(BJ)": "over 800", "r²SCAN-D4": 790, "ωB97M(2)": 735, "CCSD(T)": 700}}, "species": [{"species": "OCHCHCO", "spin_in_ωB97M-V": "singlet", "in_PBE0-D3(BJ)": {"bond_lengths_Å": {"C–O": [1.15, 1.21], "C–C": [1.32, 1.46], "C–H": [1.08, 1.11]}, "dipole_moment_D": 2.47, "highest_filled_level_eV": -7.8, "orbital_gap_eV": 5.93, "zero_point_energy_kJ_per_mol": 113.0, "entropy_at_298_K_J_per_mol_K": 295, "atoms_Å": "O 0.000 0.000 0.000; C 0.552 -0.423 -0.914; C 1.157 -0.914 -1.980; H 2.237 -0.991 -1.976; C 0.386 -1.343 -3.139; H -0.711 -1.224 -3.047; O 0.884 -1.797 -4.137"}}, {"species": "CHCHO", "spin_in_ωB97M-V": "triplet", "other_low_spins'_electronic_energies_over_it_kJ_per_mol": {"singlet": {"ωB97M-V": 22.2, "PBE0-D3(BJ)": 39.4, "r²SCAN-D4": 38.5, "ωB97M(2)": 16.7}}, "in_PBE0-D3(BJ)": {"bond_lengths_Å": {"C–H": [1.08, 1.1], "C–C": [1.41], "C–O": [1.23]}, "atoms_Å": "C 0.000 0.000 0.000; H 0.604 0.605 0.665; C -1.016 -0.941 0.278; H -1.507 -1.449 -0.566; O -1.335 -1.179 1.440"}}, {"species": "CO", "spin_in_ωB97M-V": "singlet", "in_PBE0-D3(BJ)": {"bond_lengths_Å": {"C–O": [1.12]}, "atoms_Å": "C 0.000 0.000 0.000; O -1.112 0.001 -0.160"}}, {"species": "H", "spin_in_ωB97M-V": "doublet"}, {"species": "OCCHCO", "spin_in_ωB97M-V": "doublet", "in_PBE0-D3(BJ)": {"bond_lengths_Å": {"C–O": [1.15, 1.18], "C–C": [1.33, 1.44], "C–H": [1.08]}, "atoms_Å": "O 0.000 0.000 0.000; C 0.192 -0.253 -1.104; C 0.198 -0.488 -2.413; H 1.057 -0.839 -2.957; C -1.060 -0.232 -3.059; O -2.132 0.140 -2.751"}}], "relaxed_again_in_plane_waves": {"method": "From the same search, relaxed in rev-vdW-DF2 with the spin held, and with vibrations by finite differences. Its entropy is harmonic, at 1 bar, with softer modes raised to 50 cm⁻¹.", "species": [{"species": "OCHCHCO", "in_rev-vdW-DF2": {"spin": "singlet", "entropy_at_298_K_J_per_mol_K": 297, "wavenumbers_cm⁻¹_(imaginary_as_negative)": "148 161 484 543 593 621 951 1056 1089 1286 1398 1685 2152 2813 3118"}}]}, "notes_on_the_results": {"doubts": ["The fastest channel, OCHCHCO → CHCHO + CO, needs a change of spin, so its real rate may be lower by many powers of ten.", "In PBE0-D3(BJ), CHCHO has a rearranged form, with 1 C–H bond broken and 1 C–H bond formed, that is about 297 kJ/mol lower. The values are for the intact form."]}, "run_times": ["search over shapes, conformers and spins, with the learned potential OrbMol-v2, 4 runs (2 to 7 atoms): 9 to 32 s each on 4 vCPUs (AMD EPYC, Intel Xeon).", "rev-vdW-DF2 relaxations and vibrations in plane waves, in the DFT code (7 atoms): 511 s on 8 vCPUs (AMD EPYC).", "single points in four functionals in plane waves, in the DFT code, 6 runs (1 to 7 atoms): 57 to 126 s each on 8 vCPUs (AMD EPYC, Intel Xeon).", "PBE0-D3(BJ) relaxations and vibrations, in the DFT code, 5 runs (1 to 7 atoms): 3 to 270 s each on 4 vCPUs (AMD EPYC, Intel Xeon).", "single points in four functionals, with PBE0's charges and bond orders, in the DFT code, 6 runs (1 to 7 atoms): 4 to 98 s each on 4 vCPUs (AMD EPYC, Intel Xeon).", "survey of the ways to fall apart, with the learned potential OrbMol-v2 (7 atoms): 24 s on 4 vCPUs (AMD EPYC).", "CCSD(T) in a triple-zeta basis, and MP2 in a quadruple-zeta one, in the DFT code, 2 runs (6 to 7 atoms): 16 to 52 s each on 8 vCPUs (Intel Xeon).", "CCSD(T) in a triple-zeta basis, and MP2 in a quadruple-zeta one, in the DFT code, 3 runs (1 to 5 atoms): 2 to 50 s each on 4 vCPUs (AMD EPYC, Intel Xeon)."]}